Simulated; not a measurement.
{"formula": "YHfSbO6", "space_group": "P-31c", "property": "orbital make-up of the electronic states", "method": {"name": "r²SCAN, with Löwdin's projections of the states", "program": "our DFT code", "known_error": "In our tests on 61 crystals, our DFT code and VASP agreed within 0.05 eV on a centre and 1 point on a share nine times in ten, but another choice of orbitals often changes a share by 10 to 60% of itself, and typically moves a centre by 0.1 eV, or by 0.3 for an early metal's d and 0.7 for a metal's p."}, "notes": ["Our DFT code projects the states on free atoms' orbitals, made orthogonal by Löwdin's method, and our own script averages over energy, so counts and shares are approximate.", "A shell's centre is the mean energy of the middle 80% of its filled states, over all its element's atoms, and its marks are the means around their 10% and 90% points. Its count includes its share of the bonds, so a formally empty shell has one too.", "What a shell has below the lowest energy that is counted, as in the 2s bands of N, O and F, is left out, so its count can be short.", "Energies are from the valence-band top, and states are counted down to −12 eV, or −17 for Sb 5s. A shell may have gaps between its marks, so its centre is a mean and needn't be a level. Weight in a distant band can pull a mark far out, and the centre too.", "The shares of the highest filled and the lowest empty state are means over any states that are degenerate with them. Those within 0.3 eV can differ, since a flatter band nearby can outweigh that state.", "The rest of the states lies in shells that aren't named, such as most elements' outer s, or in no orbital, as between the atoms. At the lowest empty state it is so large that the named shells are a poor description. Most metals' empty p shells aren't projected on, so their neighbours' counts and shares take in part of that weight.", "The d shell of Y is wide enough to take in part of the neighbours' states, so its weight in the filled states can be too high.", "These states are calculated without spin–orbit coupling, which would split Hf 5d and Sb 5p.", "The remaining notes are on the crystal's structure and ground state.", "The gap in r²SCAN is typically 20 to 30% too narrow, by our tests."], "values": {"filled_shells": {"Y 4d": {"electrons_per_atom": 1.0, "centre_eV": -2.42, "lower_mark_eV": -4.5, "upper_mark_eV": -0.8}, "Hf 5d": {"electrons_per_atom": 1.6, "centre_eV": -2.81, "lower_mark_eV": -4.8, "upper_mark_eV": -1.0}, "Sb 5s": {"electrons_per_atom": 0.7, "centre_eV": -7.24, "lower_mark_eV": -7.3, "upper_mark_eV": -6.5}, "Sb 5p": {"electrons_per_atom": 1.0, "centre_eV": -4.16, "lower_mark_eV": -4.5, "upper_mark_eV": -2.9}, "O 2p": {"electrons_per_atom": 5.0, "centre_eV": -1.82, "lower_mark_eV": -4.4, "upper_mark_eV": -0.3}}, "shares_within_0.3_eV_of_the_valence_band_top_percent": {"O 2p": 96, "Y 4d": 1, "Hf 5d": 1, "the rest": 2}, "shares_within_0.3_eV_of_the_conduction_band_bottom_percent": {"Sb 5s": 28, "Hf 5d": 20, "O 2p": 18, "Y 4d": 11, "the rest": 22}, "shares_of_the_highest_filled_state_percent": {"O 2p": 98, "Hf 5d": 1, "the rest": 1}, "shares_of_the_lowest_empty_state_percent": {"Sb 5s": 24, "O 2p": 16, "Hf 5d": 14, "Y 4d": 1, "the rest": 44}}, "structure": {"cell": {"a": 5.339, "c": 9.635}, "sites": [["Y", "2b", 0, 0, 0], ["Hf", "2c", "1/3", "2/3", 0.25], ["Sb", "2d", "2/3", "1/3", 0.25], ["O", "12i", 0.0139, 0.3627, 0.6369]], "relaxed_in": "r²SCAN", "starting_structure": "a calculated one from the Alexandria database"}, "ground_state": {"method": "r²SCAN", "program": "our DFT code", "energy_above_hull_meV_per_atom": 72, "magnetic_order": "none"}, "run_times": {"this_property": ["Our DFT code, r²SCAN single point with density of states (18 atoms, 108 k-points, 864-point k-mesh for the density of states): 17 s on 16 vCPUs (AMD EPYC)."]}}